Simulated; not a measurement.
{"formula": "Ti2Fe3Sn", "space_group": "P6_3/mmc", "property": "magnetocrystalline anisotropy and orbital moments", "method": {"name": "r²SCAN with spin–orbit coupling, in the projected form, by second variation, summed by tetrahedra, without the spins' canting", "program": "dft", "known_error": "On 20 ferromagnetic metals in our tests, given their measured structures and orders, it had the measured easy direction for 16 and the anisotropy constant within a factor of two for 10, but another order can reverse its sign. r²SCAN has no unique form for spins that can tilt. On 60 random magnets with small cells, in the DFT code but with smearing, older PAW data and coarser k-meshes, the spin–orbit part in its multicollinear form, which we trust less, differed from the projected form's by a median of 21%, and had the other sign for 6."}, "notes": ["The anisotropy is for 0 K, and includes the dipolar energy. We haven't tested the orbital moments against measurements.", "The remaining notes are on the crystal's structure and ground state.", "r²SCAN puts the magnetic metals Cr, Fe and Co too low in energy beside many of their compounds, so one that has been made can seem unstable, most of all where that element is among its competing phases.", "r²SCAN can give a metal moments that are too large, or that the real one lacks, and can choose the wrong order."], "caution": "Some of these results are doubtful; see the notes after them.", "structure": {"cell": {"a": 4.953, "c": 8.426}, "sites": [["Ti", "4f", "1/3", "2/3", 0.0696], ["Fe", "6h", 0.8246, 0.6492, 0.25], ["Sn", "2a", 0, 0, 0]], "relaxed_in": "r²SCAN", "starting_structure": "a guess, made by putting other elements into a known structure and scaling its cell"}, "values": {"anisotropy_constant_MJ_per_m3": -0.058, "anisotropy_energy_meV_per_magnetic_atom": -0.011, "easy_plane_at_right_angles_to": "c", "direction_is_clear_of_the_k_point_error": false, "spin_magnetisation_T": 0.55, "orbital_moments_μB": {"spins along c": {"Ti": -0.025, "Fe": 0.05, "Sn": 0.005}, "spins along a": {"Ti": -0.035, "Fe": 0.058, "Sn": 0.003}}}, "ground_state": {"method": "r²SCAN", "program": "dft", "energy_above_hull_meV_per_atom": 55, "magnetic_order": "ferrimagnetic"}, "notes_on_the_results": {"notes": ["Spin–orbit coupling is added to the collinear state by second variation. In r²SCAN the spin moments within atomic spheres are Ti −1.13, Fe 2.48 μB. The magnetic atoms are taken to be those of Fe.", "The spins come out lying in the plane at right angles to c. Along c they cost 0.0108 meV per magnetic atom more, so K = −0.058 MJ/m³, to within about 0.039 from the k-points and how they are summed. K is too near its error, so which direction is easier isn't settled.", "In meV per magnetic atom, the energy along a less that along c is made of +0.038 from spin–orbit coupling in second variation with smearing, +0.014 from removing the smearing and −0.063 from the dipolar fields between the atoms (without a sample's shape). Half the change in each element's spin–orbit energy is Ti −0.011, Fe +0.071, Sn −0.027. That splits what two elements cause together equally between them, and would add up to the first part if second order were exact.", "Orbital moments are means over a site's atoms, projected on orthogonalised (Löwdin) atomic orbitals, in second variation, and positive where parallel to the atom's spin.", "The anisotropy field 2|K|/M would be 0.263 T, but no field, magnetic hardness or energy product is given as a value, since K's sign isn't settled.", "The dipolar part is summed over the spin density of the run without spin–orbit coupling. It leaves out each atom's field on itself, taking an atom to be all the points that lie nearest to it. With touching spheres as the atoms, it would be −0.059 meV per magnetic atom, in place of −0.063.", "In its projected form, r²SCAN sees the spin density only along the direction that is being tested, so a tilt of the spins away from that direction has no exchange field. Symmetry lets the spins cant when they lie along some of these directions. The projected form leaves out the energy of that canting, which can exceed the whole anisotropy, and reverse its sign.", "The finest k-mesh has 2,560 points. The directions' energies are summed on it by tetrahedra, which have no smearing but converge more slowly with the k-mesh. The density, the spin and orbital moments and the elements' shares have a Gaussian smearing of 0.1 eV. The PAW data and the cutoff, of 561 eV, are the defaults of the DFT code."]}, "run_times": {"this_property": ["r²SCAN single point (12 atoms, 320 k-points, spin-polarised): 36 s on 4 vCPUs (Intel Xeon).", "NumPy and SciPy, dipolar sum over the spin density: 8 s on 4 vCPUs (Intel Xeon).", "r²SCAN single point with force-theorem magnetic anisotropy, continued from the converged state (12 atoms, 320 k-points, 2,560-point k-mesh for the non-self-consistent bands, spin-polarised): 4.8 min on 4 vCPUs (Intel Xeon).", "Together these used 22 vCPU-minutes."]}}